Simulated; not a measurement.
{"property": "XPS core-level shifts at a defect", "host": "α-quartz SiO₂", "formula": "SiO2", "space_group": "P3_221", "defect": "P on a site of Si next to an interstitial O", "symbol": "P_Si–O_i(-1)", "charge": -1, "series": ["Core-level shifts of P in α-quartz SiO₂", "Core-level shifts of the host's atoms around a guest on a site of Si next to an interstitial O in α-quartz SiO₂"], "method": "Every value is calculated by DFT, and not measured, in the plane-wave PAW program VASP 6.6.1. The cell has 144 sites, on a lattice from r²SCAN in our DFT code, with one mean-value k-point, a cutoff of 410 eV and the PAW files O, P_GW and Si_GW. The start is the lowest state of this charge in an earlier search of many sites, shapes and spins, in r²SCAN and HSE06. Its relaxation is in the meta-GGA r²SCAN, as a closed shell. That state's bonds, charges and core levels are used to choose at most three atoms, within 5.5 Å of the defect. On that structure, r²SCAN, the screened hybrid HSE06 and the GGA PBEsol give each one's binding energy as the difference of two total energies (ΔSCF), without and with a whole core hole. Its electron leaves the cell, the valence electrons relax, and the atoms and the other core electrons are held. The hole has no spin, and there is no spin–orbit coupling. Such an energy holds a constant of the PAW file, so only its shift is given, from a reference in the same supercell. Our own code aligns each cell with the perfect one by its far atoms' core levels, and takes out the potential of a charged defect's images, as Kumagai and Oba's point charges (Phys. Rev. B 89, 195205) in the crystal's calculated static permittivity. Bader charges are from critic2, with the smooth valence density summed in the whole density's basins, so they can differ from all-electron ones. The warm-ups start from neutral atoms' density, which in a charged cell draws a harmless warning from VASP's mixer (BRMIX).", "definitions": "A positive shift is to a higher binding energy. It's that between two peaks of one sample, with one Fermi level, in the limit of few defects. A defect that moves the Fermi level also moves all the peaks together, which isn't counted. A charged defect's own potential is counted, with no screening by free carriers or by a nearby defect of the other sign. The initial-state part is from the Kohn–Sham core level in the ground state, and the screening part is the rest, which is negative where the electrons screen the hole better than at the reference. The final state is the one that an SCF with a closed shell reached, and there are no satellites, widths or intensities. Few atoms lie beside a dilute defect, so a shift doesn't show that its peak could be seen. A small v is a vacancy.", "lab_check": "This method missed its lab check, whose mark was a mean miss of 25%. On 36 shifts of a host's atom with one or two known bonds changed, r²SCAN's mean miss was 0.63 eV, or 56% of the measured shifts' mean size (59% in HSE06 and 52% in PBEsol). Of the 34 that were measured at 0.3 eV or more, it gave 33 the right sign and 1 almost no shift, but it gave the smaller shift of Si–H in silicon the wrong sign. All are lines of O, C, Si, Ge or As, so no metal's line was checked, and none was measured at a lone defect in a bulk crystal. They are of the same bond at a surface, at an interface or in a film, where its strain, screening and charge differ. Our shift was too large in 13 of the 14 where our defect was charged (mostly O–H), and too small in 15 of the 22 where it was neutral. On 6 shifts between two forms of a guest, mostly in heavily doped or implanted samples, r²SCAN's mean miss was 2.55 eV (89%), with every sign right. Most of that miss is from two shifts in SiO₂ between forms of opposite charge, which it made about 2.5 times too large.", "known_error": "In our tests in r²SCAN, a cell about twice as large moved 35 shifts at 16 charged defects by a mean 0.02 eV (1.5% of their mean size) and at most 0.08, and 12 shifts at 6 neutral ones by a mean 0.04 eV (6%) and at most 0.15, at a deep defect in silicon. A cutoff of 600 eV with harder PAW files for the light elements moved 20 shifts by a mean 0.01 eV (0.7%). Like atoms' core levels in the perfect cells differ by up to 0.04 eV, and mostly by under 0.01, so a shift of under 0.1 eV means little. Searching 61 defects again, with three times the random moves, found a lower state at 7 of their 183 stable charges (4%).", "notes": ["In our tests on a few gas molecules, the frozen core of this PAW file for P made P 2p shifts about 8% larger than all-electron ΔSCF's in PySCF.", "In our tests on a few gas molecules, the frozen core of this PAW file for Si made Si 2p shifts about 10% larger than all-electron ΔSCF's in PySCF with bonds to F or Cl, and about 20% with bonds to O."], "lines": [{"line": "P 2p", "atom": "P1", "which": "the defect's own P", "neighbours_in_r²SCAN": "5 O at 1.58 to 1.69 Å and 1 Si at 2.61 Å", "Bader_charge_in_r²SCAN_e": 3.72, "against": "the line of P_Si(+1) in the same crystal", "shift_eV": {"r²SCAN": -3.41, "HSE06": -3.41, "PBEsol": -3.3}, "agreement_between_methods": "The three methods agree on the sign. They span 0.11 eV, or 3% of their mean size.", "parts_in_r²SCAN_eV": {"initial_state": -3.07, "screening": -0.34}, "alignment_and_images_included_in_r²SCAN_eV": -1.4, "reference_sites_in_r²SCAN": [{"neighbours": "4 O at 1.53 Å", "Bader_charge_e": 3.82}]}, {"line": "O 1s", "atom": "O2", "which": "part of the defect itself, on no site of O's own or sharing one", "neighbours_in_r²SCAN": "1 P at 1.58 Å and 1 Si at 1.84 Å", "Bader_charge_in_r²SCAN_e": -1.53, "against": "the line of O in the perfect crystal", "shift_eV": {"r²SCAN": -2.25, "HSE06": -2.24, "PBEsol": -2.18}, "agreement_between_methods": "The three methods agree on the sign. They span 0.07 eV, or 3% of their mean size.", "parts_in_r²SCAN_eV": {"initial_state": -1.78, "screening": -0.47}, "alignment_and_images_included_in_r²SCAN_eV": -0.67, "reference_sites_in_r²SCAN": [{"neighbours": "2 Si at 1.61 to 1.62 Å", "Bader_charge_e": -1.62}]}, {"line": "Si 2p", "atom": "Si7", "which": "the Si whose bonds the defect changes most, or one of several such, which is on or near a site of its own, 1.8 Å from the nearest part of the defect", "neighbours_in_r²SCAN": "5 O at 1.67 to 1.84 Å and 1 P at 2.61 Å", "Bader_charge_in_r²SCAN_e": 3.22, "against": "the line of Si in the perfect crystal", "shift_eV": {"r²SCAN": -1.49, "HSE06": -1.5, "PBEsol": -1.49}, "agreement_between_methods": "The three methods agree on the sign. They span 0.01 eV, or 1% of their mean size.", "parts_in_r²SCAN_eV": {"initial_state": -1.21, "screening": -0.28}, "alignment_and_images_included_in_r²SCAN_eV": -0.66, "reference_sites_in_r²SCAN": [{"neighbours": "4 O at 1.61 to 1.62 Å", "Bader_charge_e": 3.23}]}], "structure_in_r²SCAN": {"shape": "One P lies on a 4-fold site of Si, with 5 O at 1.58 to 1.69 Å and 1 Si at 2.61 Å. One O lies between the sites, with 1 P at 1.58 Å, 1 Si at 1.84 Å and 2 O at 2.19 to 2.29 Å. Those two atoms are 1.58 Å apart.", "largest_force_eV_per_Å": 0.02, "triplet_above_the_closed_shell_at_this_structure_and_k_point_eV": 6.37, "nearest_and_most_shifted_atoms": {"columns": "atom, x, y and z (Å from the defect's middle), Bader charge (e), and initial-state shift (eV; O 1s, P 2p and Si 2p) from its own site in the perfect crystal, or for one of the defect's own atoms from its reference", "rows": ["P1 -0.137 0.041 -0.779 +3.72 -3.07", "O2 0.137 -0.041 0.779 -1.53 -1.78", "O3 -0.400 1.447 -1.528 -1.57 -0.51", "O4 -0.243 -1.080 -1.949 -1.57 -0.65", "O5 -1.766 -0.209 -0.488 -1.56 -1.46", "O6 1.544 0.115 -0.895 -1.54 -1.89", "Si7 1.973 -0.121 0.742 +3.22 -1.21", "O8 1.917 -1.564 1.586 -1.60 -1.54", "O9 2.114 1.112 1.860 -1.61 -1.41", "O10 -0.054 -1.060 3.392 -1.61 -0.96", "Si11 -2.790 -0.097 0.736 +3.23 -0.99", "Si12 0.900 -2.152 2.680 +3.23 -0.98", "O13 -2.461 0.892 1.967 -1.62 -0.85", "O14 -0.700 2.764 1.481 -1.61 -0.77", "Si15 0.774 -2.086 -2.708 +3.23 -0.60", "Si16 -1.454 2.031 -2.629 +3.23 -0.43", "O17 3.633 -0.250 0.350 -1.60 -1.83", "Si18 4.560 0.135 -0.887 +3.22 -1.07"]}, "references": {"P_Si(+1)": "One P lies on a 4-fold site of Si, with 4 O at 1.53 Å."}, "primitive_cell_Å": ["4.9192 0.0000 0.0000", "-2.4596 4.2602 0.0000", "0.0000 0.0000 5.4160"], "supercell_matrix": [[-2, 1, 0], [-2, -3, 0], [2, 1, 2]], "nearest_image_Å": 13}, "run_times": ["r²SCAN relaxation in VASP, with core levels and a triplet's single point (145 atoms): 1,266 s on 16 vCPUs (AMD EPYC).", "r²SCAN relaxation of the perfect cell in VASP, with core levels and Bader charges (144 atoms): 271 s on 16 vCPUs (Intel Xeon).", "r²SCAN relaxation in VASP, with core levels, a triplet's single point and Bader charges (144 atoms): 1,030 s on 16 vCPUs (AMD EPYC).", "r²SCAN single point in VASP, and its Bader charges in critic2, 3 runs (144 to 145 atoms): 160 to 196 s each on 16 vCPUs (AMD EPYC, Intel Xeon).", "r²SCAN single points without a core hole and with each, in VASP, from a semilocal warm-up, 4 runs (144 to 145 atoms): 248 to 787 s each on 16 vCPUs (AMD EPYC, Intel Xeon).", "HSE06 single point without a core hole, in VASP, from a semilocal warm-up, 3 runs (144 to 145 atoms): 470 to 608 s each on 16 vCPUs (AMD EPYC).", "HSE06 single point with a core hole, in VASP, from a semilocal warm-up, 6 runs (144 to 145 atoms): 718 to 1,044 s each on 16 vCPUs (AMD EPYC, Intel Xeon).", "PBEsol single points without a core hole and with each, in VASP, from a semilocal warm-up, 4 runs (144 to 145 atoms): 152 to 267 s each on 16 vCPUs (AMD EPYC).", "PBEsol single point without a core hole, in VASP, from a semilocal warm-up (144 atoms): 74 s on 16 vCPUs (Intel Xeon)."]}